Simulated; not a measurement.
{"formula": "BaCo2(P2O7)2", "space_group": "P-1", "property": "refractive index and optical absorption", "method": {"name": "r²SCAN+U by independent particles, moved to HSE06's gap, without excitons, local fields, phonons or spin–orbit coupling", "program": "dft", "known_error": "We have no test on magnets, and in our tests on 54 other crystals with direct gaps over 1.2 eV, it missed the refractive index measured below the gap by 3% on average."}, "notes": ["In a magnet one shift for all transitions is crude, and those within an ion's own shell, which colour many such crystals, are missing.", "The onsets share the error of HSE06's gap. In our tests on 44 magnetic insulators of 3d metals, HSE06 missed the measured gap, mostly an edge of absorption, by 0.7 eV on average, and was usually too wide.", "The remaining notes are on the crystal's structure and ground state.", "In our tests on oxides, the gap in r²SCAN with a U missed measured ones by 0.5 eV on average, and was about as often too wide as too narrow.", "r²SCAN+U can choose the wrong magnetic order, or give one to a crystal that really has none."], "structure": {"cell": {"a": 6.124, "b": 6.25, "c": 7.849, "alpha": 96.1, "beta": 102.14, "gamma": 105.28}, "sites": [["Ba", "1a", 0, 0, 0], ["Co", "2i", 0.379, 0.6907, 0.2278], ["P", "2i", 0.1824, 0.4655, 0.8083], ["P", "2i", 0.4841, 0.2468, 0.3349], ["O", "2i", 0.0659, 0.6843, 0.2652], ["O", "2i", 0.2141, 0.6436, 0.9671], ["O", "2i", 0.2565, 0.5991, 0.6564], ["O", "2i", 0.3113, 0.3624, 0.2421], ["O", "2i", 0.3369, 0.3107, 0.8478], ["O", "2i", 0.4361, 0.0222, 0.2176], ["O", "2i", 0.475, 0.232, 0.5234]], "relaxed_in": "r²SCAN+U (U = 2.3 eV on Co)", "starting_structure": "a guess, made by putting other elements into another crystal's structure, and relaxing or resizing it with learned potentials"}, "values": {"refractive_index_at_long_wavelengths": 1.77, "electronic_permittivity": 3.15, "refractive_index_at_589_nm": 1.86, "refractive_index_at_589_nm_by_polarisation": {"at 46° from b": 1.8, "at 36° from c": 1.87, "at 31° from a": 1.91}, "birefringence_at_long_wavelengths": 0.075, "birefringence_at_589_nm": 0.108, "abbe_number": 8.7, "onset_of_direct_absorption_at_1_per_μm_eV": 2.96, "onset_above_band_gap_eV": 0.0, "onset_of_direct_absorption_at_10_per_μm_eV": 3.07, "direct_absorption_at_589_nm_per_μm": 0, "efficiency_of_an_ideal_solar_cell_0.5_μm_thick_by_direct_absorption_percent": 5.1}, "ground_state": {"method": "r²SCAN+U", "program": "dft", "energy_above_hull_meV_per_atom": 13, "magnetic_order": "antiferromagnetic", "kind_of_order_is_decided_in_this_method": false}, "notes_on_the_results": {"notes": ["Every transition is moved up by 1.34 eV, which makes the least direct gap 2.96 eV, as in HSE06. That is also its band gap.", "The transition across r²SCAN+U's least direct gap is weak: its Kane energy 2|p|²/m is 0.11 eV, as a mean over polarisations. No transition at that point up to 3.0 eV higher has a mean Kane energy of 1 eV.", "The polarisations' onsets lie close together: their spread, from where one reaches 1 per μm to where all do, is 0.07 eV.", "Up to 10 eV, the mean ε₂, smoothed, has peaks of 2.2 at 3.6 eV, 1.2 at 5.4 eV and 0.86 at 6.4 eV.", "Sunlight (AM1.5G) offers 2.1 mA/cm² above the band gap of 2.96 eV, of which a film 500 nm thick on a mirror, with no reflection at its front, absorbs 2.1. With only the radiative loss of a perfect absorber with that gap, a film's efficiency would be 5.1%."]}, "run_times": {"this_property": ["HSE06 single point with band energies (42 atoms, 18 k-points, bands at 7 k-points, spin-polarised): 2.6 min on 32 vCPUs (AMD EPYC).", "r²SCAN+U single point with independent-particle optics, 2 runs (42 atoms, 75 k-points, spin-polarised): 2.9 min (1 k-point for the optics, 89 empty bands) and 40 min (151 empty bands) on 16 vCPUs (AMD EPYC).", "Together these used 13 vCPU-hours."]}}